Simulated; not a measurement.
{"capacitor": "A film of tetragonal (P4mm) KNbO₃ (001), 17 cation planes thick, ending in KO, at the polar bulk's lattice, between Pd(001) electrodes", "model": "It's a periodic stack at 0 K, which starts as one domain with abrupt, coherent interfaces, though the search may move their outermost anions. One slab of the electrode joins the film's top to the next image's bottom, which shorts the capacitor. The cell's area is 15.8 Å², each plane has 1 of the film's cations, and the electrodes are strained onto it. All but three planes at each face of the film move sideways as one, so in its middle the octahedra can't tilt, nor the film polarise in its plane. Each electrode is centred on the fourfold axis of a simple perovskite's cell, and the stack is held to whatever symmetry it has.", "method": "Plane-wave PAW DFT in VASP 6.6.1 at 520 eV, with 6 irreducible k-points, Gaussian smearing of 0.15 eV and no spin. For each face the learned potential PET-MAD proposed structures, from the registries that keep a simple perovskite's fourfold axis, at one orientation of the electrode. Where it found several low ones, they were ranked by three DFT steps each, in a film of 9 cation planes whose middle was held as in the bulk. The whole stack's atoms and its third cell vector were then relaxed in r²SCAN+rVV10, with PET-MAD proposing the steps. Every other method is a single point on that structure. A barrier is the distance from the Fermi level to the film's band edge, extrapolated to its outermost cations along the straight line of the electrostatic potential at its middle's atoms, whose slope is the field. In a polar (001) fluorite that line is fitted with a tail from each face, which falls to 31% a plane, so its field is the one that the middle would have without the faces' distortions. r²SCAN+rVV10's edges are those of a crystal that repeats the film's middle, on a Γ-centred mesh and without spin–orbit coupling. Each other method's edges are those, moved by its difference from r²SCAN+rVV10 in the bulk. r²SCAN+rVV10, PBEsol, LDA and RPBE, whose gaps are too small, are each self-consistent in the whole stack, as is TASK, whose gap is wider. The values with HSE06's edges keep r²SCAN+rVV10's potential and Fermi level in the stack. The polarisation is the Berry phase of the crystal that repeats the middle, and the displacement field adds the electrons' response to the film's field, by PBEsol's optical permittivity. A layer's offset is null where it lacks a fifth or more of the bulk's anions. A contact is a pair within 1.2 times the sum of its covalent radii, and isn't a bond where anions lie between two metals.", "known_errors": "These ideal interfaces miss our marks against measured ones, which are rough, oxidised and full of defects. Our 52 barriers with HSE06's edges are a mean of 0.6 eV (28%) off, counting three that we couldn't calculate as wholly wrong, and their changes between electrodes 0.47 eV (94%), with 71% of signs right. In GaN the Fermi level always came out too near the valence band, by up to 1.2 eV. In our own tests, HSE06 in the whole stack differed from its edges alone by a mean of 0.15 eV, and by up to 0.7 (25%). An electrode twice as thick moved two stacks' barriers by up to 0.07 eV (3%), and Quantum ESPRESSO matched VASP's PBEsol barriers to a mean of 0.01 eV (under 1%). The barriers' changes on switching also miss our mark. Eight are a mean of 0.7 eV (130%) from measured ones, which is worse than guessing no change. SrRuO₃'s screening length on BaTiO₃ is 2.1 and 3.4 times two measured ones. An electrode twice as thick moved two stacks' changes by 0.05 eV (14 and 10%). Faces of nearly the same energy can have very different barriers, and the search can miss a lower one. Between HfO₂, Hf₀.₅Zr₀.₅O₂ and ZrO₂ on one electrode, beyond the usual shift between those films, 30% of the barriers differed by over 0.25 eV (14% of their mean), and the worst by 2.5 eV, which can reverse the change on switching. So such a difference may come from the face that was found, and not from the film or electrode.", "numerical_checks": "The relaxation took 8 DFT points, and left a largest force of 0.021 eV/Å. A single point with spin ended with moments of up to 0.43 µB, on Pd, and an energy 0.094 eV a cell lower. A finer k-mesh moves PBEsol's barriers by up to 0.031 eV (2.0% of its gap), and the voltage across the film from -0.665 to -0.711 V (by 7%). Spin moves r²SCAN+rVV10's barriers by up to 0.026 eV (1.3% of its gap), and the voltage across the film from -0.787 to -0.817 V (by 4%).", "doubts": ["Some of these results are doubtful; see the notes after them."], "the_film's_bulk": {"lattice": "stress-free", "atoms_in_its_cell": 5, "that_cell's_r²SCAN+rVV10_edges_A": [3.97, 3.97, 4.063], "angles_deg": [90.0, 90.0, 90.0], "gaps_eV": {"r²SCAN+rVV10": 1.98, "PBEsol": 1.55, "LDA": 1.53, "RPBE": 1.64, "TASK": 2.44, "HSE06": 2.91}, "the_polar_phase's_r²SCAN+rVV10_polarisation_across_the_film_uC_per_cm2": 37.8, "its_PBEsol_optical_permittivity": 5.02}, "the_electrodes": {"crystal": "fcc Pd", "face": "Pd(001)", "r²SCAN+rVV10_bulk_a_b_c_A": [3.899, 3.899, 3.899], "principal_strains_to_fit_the_film_percent": [1.8, 1.8], "atomic_planes": 5, "atoms_in_its_first_plane": {"Pd": 2}}, "on_switching": {"about": "The downward state is the upward one inverted. Each electrode keeps one registry in both polarities, but its bonding can change. The effective screening length is ε₀ times the barrier's change over the displacement field's, and is negative where that bonding outweighs the imperfect screening.", "either_electrode": {"electron_barrier_with_the_polarisation_pointing_away_less_towards_it_eV": {"r²SCAN+rVV10": 0.79, "PBEsol": 0.67, "LDA": 0.68, "RPBE": 0.69, "TASK": 0.86, "the_methods_agree_in_sign": "yes", "PBEsol_on_a_finer_k-mesh": 0.71, "r²SCAN+rVV10_with_spin": 0.82}, "r²SCAN+rVV10_effective_screening_length_A": 0.126}}, "polarised_upwards": {"outcome": "It stays polar, with 76% of the bulk's polarisation across its middle.", "between_the_outermost_cation_planes_A": 31.79, "barriers_at_the_bottom_and_top_eV": {"HSE06's edges on r²SCAN+rVV10's line-up": {"for_electrons": [1.78, 0.99], "for_holes": [1.13, 1.92]}, "r²SCAN+rVV10": {"for_electrons": [1.55, 0.77], "for_holes": [0.42, 1.21]}, "PBEsol": {"for_electrons": [1.24, 0.57], "for_holes": [0.31, 0.97]}, "LDA": {"for_electrons": [1.22, 0.54], "for_holes": [0.3, 0.98]}, "RPBE": {"for_electrons": [1.3, 0.61], "for_holes": [0.33, 1.02]}, "TASK": {"for_electrons": [1.85, 0.99], "for_holes": [0.59, 1.45]}, "PBEsol_on_a_finer_k-mesh": {"for_electrons": [1.25, 0.54], "for_holes": [0.29, 1.0]}, "r²SCAN+rVV10_with_spin": {"for_electrons": [1.56, 0.74], "for_holes": [0.42, 1.24]}}, "upward_field_in_the_film_MV_per_cm": {"r²SCAN+rVV10": -2.5, "PBEsol": -2.1, "LDA": -2.1, "RPBE": -2.2, "TASK": -2.7}, "r²SCAN+rVV10_in_the_middle": {"upward_polarisation_of_its_structure_at_no_field_uC_per_cm2": 28.7, "upward_displacement_field_uC_per_cm2": 27.6, "strain_across_the_film_percent": -0.8}, "r²SCAN+rVV10_cation_planes_from_the_bottom": {"height_A": [0.0, 1.81, 3.79, 5.85, 7.81, 9.88, 11.84, 13.92, 15.88, 17.95, 19.91, 21.98, 23.94, 26.01, 27.95, 30.05, 31.79], "cations'_offset_above_their_layer's_anions_A": [0.31, 0.07, 0.09, 0.11, 0.07, 0.12, 0.07, 0.12, 0.07, 0.12, 0.07, 0.12, 0.07, 0.12, 0.05, 0.14, -0.15], "that_offset_in_the_bulk_A": [0.11, 0.16, 0.11, 0.16, 0.11, 0.16, 0.11, 0.16, 0.11, 0.16, 0.11, 0.16, 0.11, 0.16, 0.11, 0.16, 0.11], "states_at_the_Fermi_level_per_eV_and_cation": [0.028, 0.037, 0.0012, 0.0034, 4.9e-05, 0.00037, 3.3e-06, 4.7e-05, 3.3e-07, 4.6e-05, 6.1e-07, 0.0004, 6.3e-06, 0.0041, 0.00016, 0.05, 0.013], "cations'_mean_Bader_charge_e": [0.79, 2.84, 0.83, 2.86, 0.83, 2.86, 0.83, 2.86, 0.83, 2.86, 0.83, 2.86, 0.83, 2.86, 0.83, 2.83, 0.8]}, "r²SCAN+rVV10_interfaces": {"bottom": {"outermost_cations_to_the_electrode's_first_plane_A": 2.51, "that_plane's_buckling_A": 0.43, "outermost_non-metals'_heights_beyond_those_cations_A": {"O": [0.31]}, "contacts_from_the_film_to_the_electrode": [{"pair": "O–Pd", "per_nm2": 6.3, "shortest_and_mean_A": [1.98, 1.98]}, {"pair": "K–Pd", "per_nm2": 31.7, "shortest_and_mean_A": [2.72, 3.45]}], "Bader_charge_of_the_electrode's_nearer_half_e_per_nm2": 1.38, "outermost_non-metals'_mean_Bader_charges_e": {"O": -1.07}, "search": "PET-MAD relaxed 4 structures, and DFT tried 2. In J/m² over the chosen one, as the mean of both polarities, they had 0.00, 0.31 in r²SCAN+rVV10, roughly, and 0.00, 0.26 on PET-MAD."}, "top": {"outermost_cations_to_the_electrode's_first_plane_A": 2.54, "that_plane's_buckling_A": 0.41, "outermost_non-metals'_heights_beyond_those_cations_A": {"O": [0.15]}, "contacts_from_the_film_to_the_electrode": [{"pair": "O–Pd", "per_nm2": 6.3, "shortest_and_mean_A": [2.18, 2.18]}, {"pair": "K–Pd", "per_nm2": 31.7, "shortest_and_mean_A": [2.74, 3.47]}], "Bader_charge_of_the_electrode's_nearer_half_e_per_nm2": 0.58, "outermost_non-metals'_mean_Bader_charges_e": {"O": -1.13}, "search": "PET-MAD relaxed 4 structures, and DFT tried 2. In J/m² over the chosen one, as the mean of both polarities, they had 0.00, 0.31 in r²SCAN+rVV10, roughly, and 0.00, 0.26 on PET-MAD."}}, "r²SCAN+rVV10_structure": {"formula": "K9O25Nb8Pd10", "cell_A": [[3.97, 0.0, 0.0], [0.0, 3.97, 0.0], [0.0, 0.0, 44.503]], "atoms_x_y_z_A": "Pd 1.98 0.00 -4.46; Pd 0.00 1.98 -4.46; Pd 0.00 0.00 -2.72; Pd 1.98 1.98 -2.29; O 1.98 1.98 -0.31; K 0.00 0.00 0.00; O 1.98 0.00 1.74; O 0.00 1.98 1.74; Nb 1.98 1.98 1.81; O 1.98 1.98 3.71; K 0.00 0.00 3.79; O 1.98 0.00 5.74; O 0.00 1.98 5.74; Nb 1.98 1.98 5.85; O 1.98 1.98 7.74; K 0.00 0.00 7.81; O 1.98 0.00 9.77; O 0.00 1.98 9.77; Nb 1.98 1.98 9.88; O 1.98 1.98 11.77; K 0.00 0.00 11.84; O 1.98 0.00 13.80; O 0.00 1.98 13.80; Nb 1.98 1.98 13.92; O 1.98 1.98 15.81; K 0.00 0.00 15.88; O 1.98 0.00 17.83; O 0.00 1.98 17.83; Nb 1.98 1.98 17.95; O 1.98 1.98 19.84; K 0.00 0.00 19.91; O 1.98 0.00 21.86; O 0.00 1.98 21.86; Nb 1.98 1.98 21.98; O 1.98 1.98 23.87; K 0.00 0.00 23.94; O 1.98 0.00 25.89; O 0.00 1.98 25.89; Nb 1.98 1.98 26.01; O 1.98 1.98 27.90; K 0.00 0.00 27.95; O 1.98 0.00 29.91; O 0.00 1.98 29.91; Nb 1.98 1.98 30.05; K 0.00 0.00 31.79; O 1.98 1.98 31.93; Pd 1.98 1.98 34.12; Pd 0.00 0.00 34.53; Pd 1.98 0.00 36.26; Pd 0.00 1.98 36.26; Pd 0.00 0.00 38.15; Pd 1.98 1.98 38.16"}}, "notes_on_the_results": {"doubts": ["In this stack, in LDA a band edge at a face is within 0.3 eV of the Fermi level or past it, which may pin that method there."]}, "run_times": ["r²SCAN+rVV10 relaxation of the film's bulk crystal in VASP (5 atoms): 540 s on 32 vCPUs (AMD EPYC).", "r²SCAN+rVV10, PBEsol, LDA, RPBE, TASK band edges of the film's bulk crystal in VASP (5 atoms): 44 s on 32 vCPUs (AMD EPYC).", "HSE06 band edges of the film's bulk crystal in VASP (5 atoms): 736 s on 32 vCPUs (AMD EPYC).", "r²SCAN+rVV10 Berry phases and PBEsol optical permittivity of the film's bulk crystal in VASP (5 atoms): 486 s on 32 vCPUs (AMD EPYC).", "r²SCAN+rVV10 relaxation of an electrode's bulk crystal in VASP (4 atoms): 240 s on 16 vCPUs (AMD EPYC).", "search for an interface's structure with the learned potential PET-MAD, 2 runs (27 atoms): 24 s each on 8 vCPUs (AMD EPYC).", "first relaxation of a capacitor with the learned potential PET-MAD, 3 runs (32 to 52 atoms): 12 to 19 s each on 8 vCPUs (Intel Xeon).", "r²SCAN+rVV10 relaxation of a capacitor in VASP, with steps from PET-MAD, 3 runs (32 to 52 atoms): 476 to 1,650 s each on 32 vCPUs (AMD EPYC, Intel Xeon).", "r²SCAN+rVV10 single point of a capacitor in VASP, with Bader charges by critic2 (52 atoms): 843 s on 32 vCPUs (Intel Xeon).", "PBEsol, LDA, RPBE single points of a capacitor in VASP (52 atoms): 860 s on 32 vCPUs (AMD EPYC).", "PBEsol single point of a capacitor in VASP (52 atoms): 399 s on 32 vCPUs (AMD EPYC).", "r²SCAN+rVV10 single point of a capacitor with spin in VASP (52 atoms): 902 s on 32 vCPUs (AMD EPYC).", "TASK single point of a capacitor in VASP (52 atoms): 540 s on 32 vCPUs (AMD EPYC).", "r²SCAN+rVV10 band edges and Berry phase of a crystal that repeats the film's middle in VASP (5 atoms): 99 s on 32 vCPUs (AMD EPYC)."]}